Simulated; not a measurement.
{"formula": "Cu2MgSiTe4", "space_group": "I-42m", "property": "point defect", "of": {"defect": "Fe on Mg's site"}, "method": {"name": "HSE06 supercell at one k-point, with the atoms held where r²SCAN+rVV10 left them after a search in PBEsol, and corrected for its size", "program": "VASP 6.6.1, with our DFT code for the band gap and the permittivities, and pydefect 0.10.1 for the correction", "known_error": "Twelve levels of V to Ni in five semiconductors, none an oxide or halide, lay 0.2 eV too near the valence band on average and up to 0.75."}, "notes": ["Charges from +2 to −4 were calculated, in a supercell of 48 atoms whose images lie 11.3 Å apart. There, at one mean-value k-point, away from Γ, VASP relaxed 36 defect structures with PBEsol, and then, with r²SCAN+rVV10, the best at each charge that the defect held. A relaxation stops, often at its first step in the second functional, once it is predicted to gain under 4 meV more in the first or 8 meV in the second, and that gain is counted. One that runs out of steps may have up to 50 meV left. The size correction (after Kumagai and Oba) uses a static permittivity of 10.5 to 11.1 by axis.", "Where Fe has a partly filled d or f shell, its levels are less sure, since its structures and spins come from semilocal functionals, and a hybrid too can misplace such a shell.", "An electron that might trap itself beside it wasn't sought. Only the nearest neighbours are listed, so longer bonds may be left out.", "The remaining notes are on the crystal's structure and ground state.", "r²SCAN+rVV10 puts Cu's and Ag's filled d levels too high, so such a compound's gap is typically 0.6 to 1.1 eV too narrow, and can close.", "With spin–orbit coupling a gap in r²SCAN+rVV10 is usually too narrow, so it needn't be nearer the real one than the gap without."], "caution": "Some of these results are doubtful; see the notes after them.", "values": {"host_band_gap_eV": 1.56, "stable_charges": [0, -1], "transition_levels": [{"charges": "0/-1", "above_valence_band_eV": 1.49, "below_conduction_band_eV": 0.07}]}, "structure": {"cell": {"a": 6.11, "c": 11.741}, "sites": [["Cu", "4d", 0, 0.5, 0.25], ["Mg", "2a", 0, 0, 0], ["Si", "2b", 0, 0, 0.5], ["Te", "8i", 0.232, 0.232, 0.3667]], "relaxed_in": "r²SCAN+rVV10", "starting_structure": "a calculated one, made by putting other elements into a structure from the Materials Project or the Crystallography Open Database and relaxing it with the learned potential PET-OMat"}, "ground_state": {"method": "r²SCAN+rVV10", "program": "our DFT code", "energy_above_hull_meV_per_atom": 25, "magnetic_order": "none"}, "notes_on_the_results": {"notes": ["VASP then ran HSE06 on six of the defect's structures and on the perfect cell, with the atoms held. Those are the states that were stable in r²SCAN or might become so, with any other spin that lay lowest in PBEsol but that neither of the two could hold, and the hybrid hasn't tested any other charge. The valence-band top is the perfect cell's highest level, moved by r²SCAN's step from its k-point to the true top, and the gap of 1.6 eV is HSE06's by our DFT code. These values leave out spin–orbit coupling, which narrows the ground state's gap by 0.15 eV.", "As the Fermi level rises through the gap, the defect's charge goes from 0 to −1. (0/−1) lies 1.49 eV above the valence-band top and 0.07 eV below the conduction-band bottom. No positive state was found to be stable in the gap.", "Counting from the valence-band top, the study from r²SCAN+rVV10's energies, in the same gap, has (+1/0) at 0.07 eV; (0/−1) at 1.27 eV.", "At a charge of 0, with four unpaired electrons and 95% of the atoms' spin on one Fe, it has 4 Te at 2.65 Å, where Mg had 4 Te at 2.80 Å. At a charge of −1, with three unpaired electrons and 97% of the atoms' spin on one Fe, it has 4 Te at 2.63 Å, where Mg had 4 Te at 2.80 Å.", "In HSE06 some of the charge is in a band at a charge of +2, +1 and −2, so those are left out.", "The level (0/−1) lies so near the conduction-band bottom that the charge −1 may not be stable."]}, "run_times": {"this_property": ["Our DFT code, r²SCAN single point, 2 runs (8 atoms): 13 s (75 k-points) and 15 s (200 k-points) on 4 vCPUs (Intel Xeon).", "Our DFT code, r²SCAN single point with band energies, 3 runs (8 atoms): from 6 s (75 k-points, bands at 14 k-points) to 10 s (75 k-points, bands at 49 k-points) on 4 vCPUs, summing to 24 s.", "Our DFT code, HSE06 single point with band energies (8 atoms, 75 k-points, bands at 4 k-points): 74 s on 16 vCPUs (AMD EPYC).", "Our DFT code, r²SCAN DFPT Γ-point phonons, permittivity and Born charges with their ground state (8 atoms, 5×5×5 k-mesh, further k-points of its own for the field's response): 60 s on 16 vCPUs (AMD EPYC).", "pydefect, finite-size charge corrections, 45 runs: 2 to 3 s each on 4 vCPUs, summing to 91 s.", "Its runs, timed or not, include those on the perfect crystal, and the semilocal search for the defect's structures."]}}